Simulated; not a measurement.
{"formula": "Cs2HgSe2", "space_group": "Pbam", "property": "phonon spectrum", "method": {"name": "harmonic phonons by finite displacements in r²SCAN+rVV10", "program": "The DFT code for the forces and phonopy 4.13 for the interpolation, with our own scripts for the force constants and sums", "known_error": "In our tests of r²SCAN on insulators without moments, the highest optical frequency at Γ, without any longitudinal shift, was typically 1.3% from the measured one (91 crystals) and the entropy at 298 K 1.2% (62), with nine in ten within about 6 and 4%, but one soft polar mode was 30% too low."}, "notes": ["The force constants are from frozen waves at 8 distinct wavevectors, on a superlattice that is at least 9 Å across.", "The LO–TO splitting is from Born charges and ε∞ found by perturbation theory with r²SCAN.", "The optical frequencies at Γ are without the shift of the longitudinal modes.", "On a superlattice under 10 Å across the displacements may be off by 5% or more, since it has few of the long waves on which they rest.", "The sums over the modes are given whether or not the crystal survives to each temperature, and leave out anharmonicity and thermal expansion.", "An instability between the calculated wavevectors could be missed, as could a weak one to a uniform strain.", "The Debye temperature is that of a Debye spectrum with the same mean frequency, and can lie far from the usual one, which rests on the sound waves.", "The dispersion's lines are in the reciprocal axes of the conventional cell, and run from Γ up to the wave that doubles the primitive cell. A point with * is interpolated, which is least sure for the lowest branches, and can make a real mode imaginary. At ζ = 0 the longitudinal modes have their shift for that direction. On a superlattice under 10 Å across, a low mode with * can be off by half or more, as one was in our test of HfVGe.", "Wavevectors q are in the reciprocal axes of the conventional cell.", "The values leave out spin–orbit coupling.", "The remaining notes are on the crystal's structure and ground state.", "The gap in r²SCAN+rVV10 is typically 20 to 30% too narrow, by our tests."], "values": {"has_imaginary_modes": false, "highest_frequency_cm-1": 272, "optical_frequencies_at_gamma_cm-1": [27, 31, 36, 38, 39, 44, 48, 50, 51, 52, 52, 54, 58, 63, 70, 72, 75, 87, 91, 93, 94, 94, 99, 206, 209, 256, 259], "highest_longitudinal_frequency_at_gamma_cm-1": 272, "frequencies_at_zone_boundary_cm-1": {"q = (0, 1/2, 0)": [16, 16, 24, 24, 30, 30, 37, 37, 43, 43, 50, 50, 55, 55, 58, 58, 70, 70, 71, 71, 87, 87, 91, 91, 109, 109, 207, 207, 259, 259], "q = (1/2, 0, 0)": [20, 20, 21, 21, 34, 34, 40, 40, 45, 45, 49, 49, 50, 50, 53, 53, 72, 72, 76, 76, 88, 88, 90, 90, 98, 98, 207, 207, 266, 266], "q = (0, 0, 1/2)": [21, 26, 33, 34, 37, 39, 39, 39, 40, 46, 49, 52, 52, 58, 59, 67, 70, 72, 77, 87, 87, 89, 90, 94, 103, 103, 204, 207, 255, 256], "q = (1/2, 1/2, 0)": [24, 24, 31, 31, 32, 32, 32, 32, 42, 42, 50, 50, 51, 51, 63, 63, 67, 67, 77, 77, 87, 87, 88, 88, 101, 101, 208, 208, 264, 264], "q = (0, 1/2, 1/2)": [26, 26, 35, 35, 35, 35, 38, 38, 47, 47, 49, 49, 54, 54, 65, 65, 66, 66, 81, 81, 90, 90, 93, 93, 102, 102, 206, 206, 256, 256], "q = (1/2, 1/2, 1/2)": [29, 29, 30, 30, 40, 40, 45, 45, 47, 47, 49, 49, 56, 56, 60, 60, 65, 65, 80, 80, 92, 92, 92, 92, 101, 101, 204, 204, 259, 259], "q = (1/2, 0, 1/2)": [31, 31, 32, 32, 32, 32, 43, 43, 50, 50, 52, 52, 52, 52, 63, 63, 68, 68, 78, 78, 89, 89, 93, 93, 102, 102, 204, 204, 259, 259]}, "dispersion_cm-1": {"(ζ, 0, 0)": {"ζ = 0": [0, 0, 0, 27, 31, 36, 38, 39, 44, 48, 50, 51, 52, 54, 57, 62, 63, 70, 72, 75, 87, 91, 93, 94, 94, 103, 206, 209, 256, 272], "ζ = 1/4*": [10, 12, 18, 31, 31, 32, 39, 40, 43, 45, 47, 50, 51, 54, 58, 59, 63, 72, 75, 76, 86, 91, 92, 92, 95, 102, 207, 207, 260, 270], "ζ = 1/2": [20, 20, 21, 21, 34, 34, 40, 40, 45, 45, 49, 49, 50, 50, 53, 53, 72, 72, 76, 76, 88, 88, 90, 90, 98, 98, 207, 207, 266, 266]}, "(0, ζ, 0)": {"ζ = 0": [0, 0, 0, 28, 31, 36, 38, 39, 44, 48, 50, 51, 52, 52, 57, 58, 64, 70, 72, 75, 87, 91, 93, 94, 99, 113, 206, 209, 259, 260], "ζ = 1/4*": [8, 12, 16, 23, 33, 34, 36, 38, 44, 46, 50, 51, 52, 55, 58, 58, 64, 70, 72, 75, 88, 88, 90, 93, 104, 112, 206, 208, 259, 260], "ζ = 1/2": [16, 16, 24, 24, 30, 30, 37, 37, 43, 43, 50, 50, 55, 55, 58, 58, 70, 70, 71, 71, 87, 87, 91, 91, 109, 109, 207, 207, 259, 259]}, "(0, 0, ζ)": {"ζ = 0": [0, 0, 0, 27, 31, 36, 38, 39, 44, 48, 50, 51, 52, 54, 54, 58, 63, 70, 72, 75, 87, 91, 93, 94, 99, 116, 206, 209, 256, 259], "ζ = 1/4*": [18, 22, 27, 30, 33, 36, 37, 43, 44, 49, 52, 54, 54, 54, 56, 57, 61, 72, 79, 82, 86, 86, 92, 96, 97, 111, 205, 208, 256, 257], "ζ = 1/2": [21, 26, 33, 34, 37, 39, 39, 39, 40, 46, 49, 52, 52, 58, 59, 67, 70, 72, 77, 87, 87, 89, 90, 94, 103, 103, 204, 207, 255, 256]}}, "density_of_states": {"bin_width_cm-1": 20, "percent_of_modes": [2, 21, 28, 12, 19, 4, 0, 0, 0, 0, 7, 0, 4, 3]}, "mean_frequency_cm-1": 82, "mean_frequency_by_element_cm-1": {"Cs": 55, "Hg": 72, "Se": 114}, "debye_temperature_of_the_mean_frequency_K": 157, "widest_gap_cm-1": 87, "branch_groups": [{"branches": 26, "range_cm-1": [0, 116], "kinetic_energy_percent": {"Cs": 46, "Se": 34, "Hg": 20}}, {"branches": 2, "range_cm-1": [203, 209], "kinetic_energy_percent": {"Se": 100}}, {"branches": 2, "range_cm-1": [255, 272], "kinetic_energy_percent": {"Se": 57, "Hg": 43}}], "zero_point_energy_meV_per_atom": 15.2, "vibrational_free_energy_meV_per_atom": {"50 K": 12, "100 K": 0, "200 K": -38, "298 K": -89, "600 K": -289, "1000 K": -614}, "vibrational_entropy_J_per_K_mol_atoms": {"50 K": 15.1, "100 K": 28.7, "200 K": 44.6, "298 K": 54.2, "600 K": 71.5, "1000 K": 84.2}, "isochoric_heat_capacity_J_per_K_mol_atoms": {"50 K": 17.1, "100 K": 21.6, "200 K": 23.9, "298 K": 24.4, "600 K": 24.8, "1000 K": 24.9}, "isochoric_specific_heat_at_298_K_J_per_g_K": 0.196, "mean_on_site_force_constant_N_per_m": {"Cs": 27, "Hg": 133, "Se": 84}, "rms_displacement_along_one_axis_at_298_K_Å": {"Cs": 0.175, "Hg": 0.176, "Se": 0.173}, "rms_displacement_along_one_axis_at_0_K_Å": {"Cs": 0.052, "Hg": 0.046, "Se": 0.054}, "rms_displacement_by_axis_at_298_K_Å": {"Cs": {"a": 0.186, "b": 0.165, "c": 0.174}, "Hg": {"a": 0.169, "b": 0.181, "c": 0.176}, "Se": {"a": 0.168, "b": 0.182, "c": 0.169}}}, "structure": {"cell": {"a": 8.221, "b": 10.265, "c": 4.734}, "sites": [["Cs", "4g", 0.1057, 0.3314, 0], ["Hg", "2b", 0, 0, 0.5], ["Se", "4h", 0.2282, 0.5933, 0.5]], "relaxed_in": "r²SCAN+rVV10", "starting_structure": "a measured one from the Crystallography Open Database"}, "ground_state": {"method": "r²SCAN+rVV10", "program": "dft", "energy_above_hull_meV_per_atom": 0, "magnetic_order": "none"}, "notes_on_the_results": {"notes": ["The zone's boundary is listed only where a wave doubles the cell. The softest mode there has 39% of its kinetic energy on Hg, 33% on Cs and 28% on Se, and moves the atoms mostly along a."]}, "run_times": {"this_property": ["r²SCAN+rVV10 single point (10 atoms, 64 k-points): 18 s on 4 vCPUs (AMD EPYC).", "r²SCAN+rVV10 single point, 47 runs: from 10 s (10 atoms, 64 k-points) to 30 s (20 atoms, 32 k-points) on 16 vCPUs (AMD EPYC), summing to 16 min.", "r²SCAN DFPT permittivity and Born charges with their ground state (10 atoms, 40 k-points, further k-points of its own for the field's response): 29 s on 16 vCPUs (Intel Xeon).", "phonopy, phonon spectrum and thermal properties from given force constants (10 atoms): 2 s on 4 vCPUs (AMD EPYC).", "phonopy, phonon density of states from given force constants (10 atoms): 1 s on 4 vCPUs (Intel Xeon).", "phonopy, phonon dispersion from given force constants (10 atoms): 1 s on 4 vCPUs (Intel Xeon).", "Together these used 4.4 vCPU-hours."]}}